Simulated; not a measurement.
{"material": "amorphous P₀.₇Y₀.₃O₁.₆N₀.₄ on GaN", "family": "amorphous insulators on GaN and silicon carbide", "design": {"channel": "GaN", "host": "P", "guest": "Y", "share": 0.3, "nitrogen": 0.2}, "what": "one periodic stack of amorphous P₀.₇Y₀.₃O₁.₆N₀.₄ and GaN(0001), with two interfaces", "formula": "Ga120Y12H18N138O70P28", "method": "Quenched from the melt with the learned potential PET-MAD, and partly relaxed in r²SCAN with the channel's inner planes held. The barriers use this stack's line-up, HSE06 edges for the channel, and dielectric-dependent PBE0 edges for the vibrating glass. The channel is two mirrored halves, whose backs are capped with hydrogen and face each other across a gap.", "check_against_measurements": {"summary": "Barriers for holes were compared with 18 photoemission values from three groups, mostly of simple oxides on GaN. A change of insulator within one group's values was 0.63 eV off, against 1.03 eV for predicting no change, but among the metal oxides alone it was hardly better than predicting no change. Barriers for electrons failed the same check (1.6 eV off, no better than no change), and oxynitrides, the interface's own dipole and the other properties are unchecked.", "properties": {"barrier for holes": {"bar": "missed, with an error in a change of 0.63 eV, where 0.5 was allowed and predicting no change gives 1.03", "least_change_taken_as_resolved": "0.65 eV"}}, "failed": {"barrier for electrons": "an error in a change of 1.63 eV, against a bar of 0.50 and 1.60 for predicting no change"}}, "known_limit": "Against 12 measured cases on GaN and SiC, ten of this method's conduction edges were within about 0.8 eV, as often high as low. MgO's was about 3 eV too low, and that of an oxide of Al and Ti 1.5 eV too high. So a change in the barrier for electrons between insulators was no better than predicting none.", "caveats": ["By our own rule, a cell is partly crystallised if its cations' strongest Bragg peak is over half a perfect crystal's. Glassy ones have 0.15 to 0.4 of it, and some lie between.", "The hybrid's gaps of these glasses can miss those of real films by about 2 eV either way. Silica's is 9.9 eV against a measured 8.9 (Afanas'ev and Stesmans, 2000), and MgO's barriers on GaN are 2.3 eV for holes and 0.1 for electrons, against a measured 1.2 and 2.8 (Supardan and colleagues, 2019)."], "quench_ps": 13.8, "partly_crystallised": false, "strongest_bragg_peak_of_the_cations": 0.272, "barriers_ev": {"electrons": 3.247, "holes": 1.067}, "r2scan_gap_at_one_k_point_ev": 0.05, "largest_force_left_ev_angstrom": 0.108, "structure_from_learned_potential": {"lattice_angstrom": [[9.567, 5.524, 0.0], [-9.567, 5.524, 0.0], [0.0, 0.0, 47.777]], "sites_fractional": [["Ga", 0.0002, 0.4991, 0.586], ["Ga", 0.1674, 0.8375, 0.5897], ["Ga", 0.9952, 0.9963, 0.589], ["Ga", 0.1738, 0.3347, 0.5905], ["Ga", 0.333, 0.6612, 0.5886], ["Ga", 0.337, 0.165, 0.585], ["Ga", 0.5005, 0.4998, 0.5863], ["Ga", 0.6671, 0.831, 0.586], ["Ga", 0.4985, 0.9983, 0.5862], ["Ga", 0.6689, 0.3337, 0.5854], ["Ga", 0.8342, 0.6619, 0.587], ["Ga", 0.8322, 0.1635, 0.5878], ["N", 0.1691, 0.6689, 0.5753], ["N", 0.3347, 0.9988, 0.5718], ["N", 0.1658, 0.1635, 0.5751], ["N", 0.3331, 0.4983, 0.5727], ["N", 0.4986, 0.8299, 0.5746], ["N", 0.502, 0.3344, 0.5732], ["N", 0.6689, 0.6654, 0.5737], ["N", 0.8324, 0.9989, 0.5727], ["N", 0.6672, 0.1647, 0.5738], ["N", 0.835, 0.4987, 0.5715], ["N", 0.998, 0.8319, 0.5746], ["N", 0.003, 0.33, 0.5754], ["Ga", 0.1677, 0.668, 0.5339], ["Ga", 0.3329, 0.9993, 0.5323], ["Ga", 0.1658, 0.1664, 0.5339], ["Ga", 0.3326, 0.4995, 0.5329], ["Ga", 0.4993, 0.8323, 0.5333], ["Ga", 0.5003, 0.3337, 0.5326], ["Ga", 0.6674, 0.6664, 0.533], ["Ga", 0.8339, 0.0001, 0.5328], ["Ga", 0.667, 0.1662, 0.533], ["Ga", 0.8338, 0.5004, 0.532], ["Ga", 0.0003, 0.8337, 0.5338], ["Ga", 0.001, 0.3325, 0.5339], ["N", 0.0, 0.5, 0.5195], ["N", 0.1667, 0.8333, 0.5195], ["N", 0.0, 0.0, 0.5195], ["N", 0.1667, 0.3333, 0.5195], ["N", 0.3333, 0.6667, 0.5195], ["N", 0.3333, 0.1667, 0.5195], ["N", 0.5, 0.5, 0.5195], ["N", 0.6667, 0.8333, 0.5195], ["N", 0.5, 0.0, 0.5195], ["N", 0.6667, 0.3333, 0.5195], ["N", 0.8333, 0.6667, 0.5195], ["N", 0.8333, 0.1667, 0.5195], ["Ga", 0.0, 0.5, 0.4785], ["Ga", 0.1667, 0.8333, 0.4785], ["Ga", 0.0, 0.0, 0.4785], ["Ga", 0.1667, 0.3333, 0.4785], ["Ga", 0.3333, 0.6667, 0.4785], ["Ga", 0.3333, 0.1667, 0.4785], ["Ga", 0.5, 0.5, 0.4785], ["Ga", 0.6667, 0.8333, 0.4785], ["Ga", 0.5, 0.0, 0.4785], ["Ga", 0.6667, 0.3333, 0.4785], ["Ga", 0.8333, 0.6667, 0.4785], ["Ga", 0.8333, 0.1667, 0.4785], ["N", 0.1667, 0.6667, 0.4651], ["N", 0.3333, 1.0, 0.4651], ["N", 0.1667, 0.1667, 0.4651], ["N", 0.3333, 0.5, 0.4651], ["N", 0.5, 0.8333, 0.4651], ["N", 0.5, 0.3333, 0.4651], ["N", 0.6667, 0.6667, 0.4651], ["N", 0.8333, 1.0, 0.4651], ["N", 0.6667, 0.1667, 0.4651], ["N", 0.8333, 0.5, 0.4651], ["N", 0.0, 0.8333, 0.4651], ["N", 1.0, 0.3333, 0.4651], ["Ga", 0.1667, 0.6667, 0.4242], ["Ga", 0.3333, 1.0, 0.4242], ["Ga", 0.1667, 0.1667, 0.4242], ["Ga", 0.3333, 0.5, 0.4242], ["Ga", 0.5, 0.8333, 0.4242], ["Ga", 0.5, 0.3333, 0.4242], ["Ga", 0.6667, 0.6667, 0.4242], ["Ga", 0.8333, 1.0, 0.4242], ["Ga", 0.6667, 0.1667, 0.4242], ["Ga", 0.8333, 0.5, 0.4242], ["Ga", 0.0, 0.8333, 0.4242], ["Ga", 1.0, 0.3333, 0.4242], ["N", 0.0, 0.5, 0.4108], ["N", 0.1667, 0.8333, 0.4108], ["N", 0.0, 0.0, 0.4108], ["N", 0.1667, 0.3333, 0.4108], ["N", 0.3333, 0.6667, 0.4108], ["N", 0.3333, 0.1667, 0.4108], ["N", 0.5, 0.5, 0.4108], ["N", 0.6667, 0.8333, 0.4108], ["N", 0.5, 0.0, 0.4108], ["N", 0.6667, 0.3333, 0.4108], ["N", 0.8333, 0.6667, 0.4108], ["N", 0.8333, 0.1667, 0.4108], ["Ga", 0.0, 0.5, 0.3698], ["Ga", 0.1667, 0.8333, 0.3698], ["Ga", 0.0, 0.0, 0.3698], ["Ga", 0.1667, 0.3333, 0.3698], ["Ga", 0.3333, 0.6667, 0.3698], ["Ga", 0.3333, 0.1667, 0.3698], ["Ga", 0.5, 0.5, 0.3698], ["Ga", 0.6667, 0.8333, 0.3698], ["Ga", 0.5, 0.0, 0.3698], ["Ga", 0.6667, 0.3333, 0.3698], ["Ga", 0.8333, 0.6667, 0.3698], ["Ga", 0.8333, 0.1667, 0.3698], ["N", 0.1667, 0.6667, 0.3564], ["N", 0.3333, 1.0, 0.3564], ["N", 0.1667, 0.1667, 0.3564], ["N", 0.3333, 0.5, 0.3564], ["N", 0.5, 0.8333, 0.3564], ["N", 0.5, 0.3333, 0.3564], ["N", 0.6667, 0.6667, 0.3564], ["N", 0.8333, 1.0, 0.3564], ["N", 0.6667, 0.1667, 0.3564], ["N", 0.8333, 0.5, 0.3564], ["N", 0.0, 0.8333, 0.3564], ["N", 1.0, 0.3333, 0.3564], ["H", 0.3333, 1.0, 0.3351], ["H", 0.1667, 0.1667, 0.3351], ["H", 0.3333, 0.5, 0.3351], ["H", 0.5, 0.8333, 0.3351], ["H", 0.6667, 0.6667, 0.3351], ["H", 0.6667, 0.1667, 0.3351], ["H", 0.8333, 0.5, 0.3351], ["H", 0.0, 0.8333, 0.3351], ["H", 1.0, 0.3333, 0.3351], ["Ga", 0.9986, 0.5003, 0.0011], ["Ga", 0.1678, 0.8377, 0.0018], ["Ga", 0.0004, 0.0023, 0.0009], ["Ga", 0.1673, 0.3341, 0.0013], ["Ga", 0.3353, 0.6696, 0.002], ["Ga", 0.3358, 0.1696, 0.002], ["Ga", 0.5038, 0.5122, 0.9961], ["Ga", 0.6652, 0.8357, 0.0006], ["Ga", 0.4985, 0.9998, 0.003], ["Ga", 0.6725, 0.3334, 0.0003], ["Ga", 0.8307, 0.671, 0.9961], ["Ga", 0.8364, 0.1676, 0.0014], ["N", 0.1658, 0.6683, 0.0128], ["N", 0.333, 0.0026, 0.0158], ["N", 0.1682, 0.167, 0.0142], ["N", 0.3347, 0.4997, 0.0129], ["N", 0.4999, 0.8356, 0.0153], ["N", 0.5053, 0.3417, 0.0107], ["N", 0.6669, 0.6701, 0.0134], ["N", 0.833, 1.0, 0.0138], ["N", 0.6679, 0.1652, 0.0146], ["N", 0.8331, 0.5054, 0.0128], ["N", 0.9982, 0.834, 0.0124], ["N", 0.0027, 0.3366, 0.0149], ["Ga", 0.1665, 0.6667, 0.0545], ["Ga", 0.3333, 0.0003, 0.0556], ["Ga", 0.1667, 0.1663, 0.0548], ["Ga", 0.3346, 0.4996, 0.0541], ["Ga", 0.5007, 0.8338, 0.0553], ["Ga", 0.5015, 0.3359, 0.0534], ["Ga", 0.6669, 0.6666, 0.0537], ["Ga", 0.8328, 0.9996, 0.0546], ["Ga", 0.667, 0.1665, 0.055], ["Ga", 0.8331, 0.5016, 0.0538], ["Ga", 0.9985, 0.8325, 0.0538], ["Ga", 0.0005, 0.3338, 0.055], ["N", 0.0, 0.5, 0.0678], ["N", 0.1667, 0.8333, 0.0678], ["N", 0.0, 0.0, 0.0678], ["N", 0.1667, 0.3333, 0.0678], ["N", 0.3333, 0.6667, 0.0678], ["N", 0.3333, 0.1667, 0.0678], ["N", 0.5, 0.5, 0.0678], ["N", 0.6667, 0.8333, 0.0678], ["N", 0.5, 0.0, 0.0678], ["N", 0.6667, 0.3333, 0.0678], ["N", 0.8333, 0.6667, 0.0678], ["N", 0.8333, 0.1667, 0.0678], ["Ga", 0.0, 0.5, 0.1087], ["Ga", 0.1667, 0.8333, 0.1087], ["Ga", 0.0, 0.0, 0.1087], ["Ga", 0.1667, 0.3333, 0.1087], ["Ga", 0.3333, 0.6667, 0.1087], ["Ga", 0.3333, 0.1667, 0.1087], ["Ga", 0.5, 0.5, 0.1087], ["Ga", 0.6667, 0.8333, 0.1087], ["Ga", 0.5, 0.0, 0.1087], ["Ga", 0.6667, 0.3333, 0.1087], ["Ga", 0.8333, 0.6667, 0.1087], ["Ga", 0.8333, 0.1667, 0.1087], ["N", 0.1667, 0.6667, 0.1221], ["N", 0.3333, 1.0, 0.1221], ["N", 0.1667, 0.1667, 0.1221], ["N", 0.3333, 0.5, 0.1221], ["N", 0.5, 0.8333, 0.1221], ["N", 0.5, 0.3333, 0.1221], ["N", 0.6667, 0.6667, 0.1221], ["N", 0.8333, 1.0, 0.1221], ["N", 0.6667, 0.1667, 0.1221], ["N", 0.8333, 0.5, 0.1221], ["N", 0.0, 0.8333, 0.1221], ["N", 1.0, 0.3333, 0.1221], ["Ga", 0.1667, 0.6667, 0.1631], ["Ga", 0.3333, 1.0, 0.1631], ["Ga", 0.1667, 0.1667, 0.1631], ["Ga", 0.3333, 0.5, 0.1631], ["Ga", 0.5, 0.8333, 0.1631], ["Ga", 0.5, 0.3333, 0.1631], ["Ga", 0.6667, 0.6667, 0.1631], ["Ga", 0.8333, 1.0, 0.1631], ["Ga", 0.6667, 0.1667, 0.1631], ["Ga", 0.8333, 0.5, 0.1631], ["Ga", 0.0, 0.8333, 0.1631], ["Ga", 1.0, 0.3333, 0.1631], ["N", 0.0, 0.5, 0.1765], ["N", 0.1667, 0.8333, 0.1765], ["N", 0.0, 0.0, 0.1765], ["N", 0.1667, 0.3333, 0.1765], ["N", 0.3333, 0.6667, 0.1765], ["N", 0.3333, 0.1667, 0.1765], ["N", 0.5, 0.5, 0.1765], ["N", 0.6667, 0.8333, 0.1765], ["N", 0.5, 0.0, 0.1765], ["N", 0.6667, 0.3333, 0.1765], ["N", 0.8333, 0.6667, 0.1765], ["N", 0.8333, 0.1667, 0.1765], ["Ga", 0.0, 0.5, 0.2174], ["Ga", 0.1667, 0.8333, 0.2174], ["Ga", 0.0, 0.0, 0.2174], ["Ga", 0.1667, 0.3333, 0.2174], ["Ga", 0.3333, 0.6667, 0.2174], ["Ga", 0.3333, 0.1667, 0.2174], ["Ga", 0.5, 0.5, 0.2174], ["Ga", 0.6667, 0.8333, 0.2174], ["Ga", 0.5, 0.0, 0.2174], ["Ga", 0.6667, 0.3333, 0.2174], ["Ga", 0.8333, 0.6667, 0.2174], ["Ga", 0.8333, 0.1667, 0.2174], ["N", 0.1667, 0.6667, 0.2308], ["N", 0.3333, 1.0, 0.2308], ["N", 0.1667, 0.1667, 0.2308], ["N", 0.3333, 0.5, 0.2308], ["N", 0.5, 0.8333, 0.2308], ["N", 0.5, 0.3333, 0.2308], ["N", 0.6667, 0.6667, 0.2308], ["N", 0.8333, 1.0, 0.2308], ["N", 0.6667, 0.1667, 0.2308], ["N", 0.8333, 0.5, 0.2308], ["N", 0.0, 0.8333, 0.2308], ["N", 1.0, 0.3333, 0.2308], ["H", 0.3333, 1.0, 0.2522], ["H", 0.1667, 0.1667, 0.2522], ["H", 0.3333, 0.5, 0.2522], ["H", 0.5, 0.8333, 0.2522], ["H", 0.6667, 0.6667, 0.2522], ["H", 0.6667, 0.1667, 0.2522], ["H", 0.8333, 0.5, 0.2522], ["H", 0.0, 0.8333, 0.2522], ["H", 1.0, 0.3333, 0.2522], ["N", 0.5614, 0.4082, 0.748], ["O", 0.6231, 0.2828, 0.7859], ["O", 0.7144, 0.2863, 0.9646], ["O", 0.8521, 0.0223, 0.718], ["O", 0.5404, 0.2808, 0.88], ["O", 0.6953, 0.6581, 0.9118], ["P", 0.323, 0.0314, 0.8434], ["O", 0.596, 0.4944, 0.7979], ["O", 0.3448, 0.1439, 0.9634], ["P", 0.955, 0.2238, 0.7726], ["P", 0.0157, 0.1798, 0.95], ["O", 0.0904, 0.4819, 0.6912], ["P", 0.1905, 0.4825, 0.8954], ["O", 0.1923, 0.7518, 0.6935], ["O", 0.8034, 0.5285, 0.7718], ["N", 0.8335, 0.4712, 0.6667], ["P", 0.8169, 0.9899, 0.6354], ["O", 0.9156, 0.9643, 0.8159], ["O", 0.7986, 0.1143, 0.6262], ["O", 0.4605, 0.9975, 0.9649], ["P", 0.6333, 0.5159, 0.8301], ["O", 0.7344, 0.2483, 0.8595], ["N", 0.8037, 0.8881, 0.7657], ["P", 0.8208, 0.8717, 0.7329], ["N", 0.1742, 0.5116, 0.8282], ["O", 0.3884, 0.5189, 0.6694], ["N", 0.485, 0.1345, 0.8352], ["O", 0.9651, 0.4873, 0.6237], ["O", 0.6317, 0.4364, 0.9396], ["P", 0.717, 0.9397, 0.6979], ["N", 0.5281, 0.579, 0.9567], ["O", 0.2811, 0.3086, 0.7948], ["O", 0.9885, 0.0335, 0.9619], ["O", 0.7022, 0.3512, 0.7113], ["N", 0.8709, 0.1676, 0.8007], ["P", 0.2264, 0.193, 0.7733], ["O", 0.9377, 0.5798, 0.7129], ["O", 0.2602, 0.929, 0.8185], ["O", 0.3479, 0.0137, 0.9221], ["O", 0.8339, 0.6216, 0.6248], ["O", 0.9289, 0.8285, 0.7281], ["Y", 0.8235, 0.1412, 0.8866], ["O", 0.6148, 0.7651, 0.824], ["P", 0.8325, 0.4864, 0.6345], ["P", 0.5509, 0.2943, 0.7257], ["O", 0.6933, 0.8514, 0.6246], ["O", 0.3612, 0.158, 0.6239], ["O", 0.0115, 0.1655, 0.9188], ["P", 0.6502, 0.4228, 0.7755], ["O", 0.0562, 0.6022, 0.7933], ["Y", 0.9924, 0.6944, 0.7562], ["N", 0.0101, 0.1884, 0.8491], ["P", 0.342, 0.0081, 0.635], ["O", 0.17, 0.4964, 0.925], ["P", 0.6054, 0.2562, 0.8539], ["P", 0.5958, 0.889, 0.8301], ["O", 0.7124, 0.5739, 0.6992], ["P", 0.501, 0.7109, 0.9493], ["Y", 0.3826, 0.9539, 0.7054], ["P", 0.673, 0.5892, 0.941], ["O", 0.2564, 0.2562, 0.7422], ["O", 0.8349, 0.3201, 0.9197], ["P", 0.8905, 0.0974, 0.8284], ["N", 0.436, 0.2911, 0.7042], ["P", 0.3052, 0.6872, 0.7495], ["N", 0.6787, 0.7922, 0.713], ["Y", 0.5797, 0.2291, 0.9209], ["O", 0.3385, 0.6242, 0.6266], ["P", 0.1229, 0.5603, 0.8546], ["Y", 0.2443, 0.3128, 0.8418], ["Y", 0.0149, 0.816, 0.839], ["Y", 0.4584, 0.0556, 0.7862], ["P", 0.275, 0.185, 0.7135], ["O", 0.1777, 0.1929, 0.6925], ["N", 0.1909, 0.8932, 0.6267], ["O", 0.244, 0.038, 0.7197], ["N", 0.8147, 0.693, 0.9578], ["O", 0.7688, 0.6513, 0.8361], ["O", 0.9696, 0.4684, 0.9628], ["O", 0.0471, 0.4309, 0.8762], ["N", 0.1466, 0.6252, 0.739], ["N", 0.8851, 0.1994, 0.9619], ["O", 0.6715, 0.4003, 0.8366], ["O", 0.7957, 0.975, 0.6688], ["P", 0.1059, 0.6048, 0.7056], ["O", 0.0908, 0.3915, 0.7805], ["O", 0.9279, 0.835, 0.8765], ["O", 0.5161, 0.1484, 0.7358], ["O", 0.495, 0.5178, 0.6244], ["O", 0.5016, 0.8444, 0.8566], ["O", 0.2503, 0.633, 0.8776], ["O", 0.1924, 0.8771, 0.9632], ["O", 0.6297, 0.8433, 0.9626], ["O", 0.3657, 0.6827, 0.9645], ["O", 0.293, 0.9408, 0.8695], ["O", 0.3881, 0.6349, 0.7336], ["Y", 0.4258, 0.8806, 0.8951], ["O", 0.6026, 0.9742, 0.6975], ["P", 0.9421, 0.9494, 0.7838], ["O", 0.239, 0.1092, 0.8463], ["P", 0.3573, 0.501, 0.6378], ["N", 0.2259, 0.3507, 0.6289], ["O", 0.0058, 0.8538, 0.7875], ["O", 0.2912, 0.6336, 0.7815], ["O", 0.7702, 0.9312, 0.9005], ["N", 0.9674, 0.0141, 0.6282], ["P", 0.1429, 0.5329, 0.796], ["P", 0.3313, 0.0032, 0.9534], ["P", 0.8591, 0.3269, 0.9508], ["O", 0.3576, 0.038, 0.6665], ["O", 0.1527, 0.2938, 0.9631], ["O", 0.4841, 0.7344, 0.9189], ["O", 0.5084, 0.4961, 0.8463], ["O", 0.3761, 0.849, 0.7507], ["N", 0.0543, 0.1104, 0.7739], ["N", 0.7447, 0.0056, 0.8444], ["P", 0.7935, 0.4997, 0.6951], ["O", 0.2874, 0.0994, 0.776], ["O", 0.2651, 0.4114, 0.8841], ["Y", 0.692, 0.7649, 0.8693], ["O", 0.6086, 0.0684, 0.904], ["Y", 0.1772, 0.147, 0.6484], ["Y", 0.5018, 0.5483, 0.7083], ["Y", 0.9011, 0.8753, 0.9202], ["O", 0.0492, 0.641, 0.8518], ["O", 0.471, 0.0006, 0.6244], ["O", 0.6985, 0.3568, 0.6232], ["O", 0.5452, 0.9392, 0.8058]]}, "structure_after_r2scan": {"lattice_angstrom": [[9.567, 5.524, 0.0], [-9.567, 5.524, 0.0], [0.0, 0.0, 47.777]], "sites_fractional": [["Ga", 0.9995, 0.4985, 0.586], ["Ga", 0.1677, 0.8356, 0.589], ["Ga", 0.9961, 0.9982, 0.5888], ["Ga", 0.1747, 0.3361, 0.5901], ["Ga", 0.334, 0.6617, 0.5884], ["Ga", 0.3361, 0.1649, 0.5846], ["Ga", 0.5011, 0.5005, 0.5861], ["Ga", 0.6682, 0.8316, 0.5861], ["Ga", 0.4989, 0.999, 0.5861], ["Ga", 0.6696, 0.3344, 0.5854], ["Ga", 0.8345, 0.6623, 0.5869], ["Ga", 0.8322, 0.1635, 0.5874], ["N", 0.1694, 0.6678, 0.5752], ["N", 0.3344, 0.9988, 0.5719], ["N", 0.1664, 0.1648, 0.575], ["N", 0.3341, 0.4992, 0.5726], ["N", 0.4996, 0.8309, 0.5748], ["N", 0.5018, 0.3339, 0.5735], ["N", 0.6696, 0.6662, 0.5737], ["N", 0.833, 0.9993, 0.5726], ["N", 0.6674, 0.1652, 0.5739], ["N", 0.8351, 0.4993, 0.5714], ["N", 0.9993, 0.833, 0.5748], ["N", 0.003, 0.3302, 0.5755], ["Ga", 0.1676, 0.6677, 0.5338], ["Ga", 0.333, 0.9993, 0.5322], ["Ga", 0.1657, 0.1666, 0.5337], ["Ga", 0.3327, 0.4996, 0.5328], ["Ga", 0.4995, 0.8325, 0.5334], ["Ga", 0.5004, 0.3338, 0.5326], ["Ga", 0.6675, 0.6667, 0.5329], ["Ga", 0.8338, 0.0002, 0.5327], ["Ga", 0.667, 0.1664, 0.5329], ["Ga", 0.8338, 0.5005, 0.5319], ["Ga", 0.0002, 0.8337, 0.5338], ["Ga", 0.001, 0.3326, 0.5339], ["N", 0.0, 0.5, 0.5195], ["N", 0.1667, 0.8333, 0.5195], ["N", 0.0, 0.0, 0.5195], ["N", 0.1667, 0.3333, 0.5195], ["N", 0.3333, 0.6667, 0.5195], ["N", 0.3333, 0.1667, 0.5195], ["N", 0.5, 0.5, 0.5195], ["N", 0.6667, 0.8333, 0.5195], ["N", 0.5, 0.0, 0.5195], ["N", 0.6667, 0.3333, 0.5195], ["N", 0.8333, 0.6667, 0.5195], ["N", 0.8333, 0.1667, 0.5195], ["Ga", 0.0, 0.5, 0.4785], ["Ga", 0.1667, 0.8333, 0.4785], ["Ga", 0.0, 0.0, 0.4785], ["Ga", 0.1667, 0.3333, 0.4785], ["Ga", 0.3333, 0.6667, 0.4785], ["Ga", 0.3333, 0.1667, 0.4785], ["Ga", 0.5, 0.5, 0.4785], ["Ga", 0.6667, 0.8333, 0.4785], ["Ga", 0.5, 0.0, 0.4785], ["Ga", 0.6667, 0.3333, 0.4785], ["Ga", 0.8333, 0.6667, 0.4785], ["Ga", 0.8333, 0.1667, 0.4785], ["N", 0.1667, 0.6667, 0.4651], ["N", 0.3333, 1.0, 0.4651], ["N", 0.1667, 0.1667, 0.4651], ["N", 0.3333, 0.5, 0.4651], ["N", 0.5, 0.8333, 0.4651], ["N", 0.5, 0.3333, 0.4651], ["N", 0.6667, 0.6667, 0.4651], ["N", 0.8333, 1.0, 0.4651], ["N", 0.6667, 0.1667, 0.4651], ["N", 0.8333, 0.5, 0.4651], ["N", 0.0, 0.8333, 0.4651], ["N", 1.0, 0.3333, 0.4651], ["Ga", 0.1667, 0.6667, 0.4242], ["Ga", 0.3333, 1.0, 0.4242], ["Ga", 0.1667, 0.1667, 0.4242], ["Ga", 0.3333, 0.5, 0.4242], ["Ga", 0.5, 0.8333, 0.4242], ["Ga", 0.5, 0.3333, 0.4242], ["Ga", 0.6667, 0.6667, 0.4242], ["Ga", 0.8333, 1.0, 0.4242], ["Ga", 0.6667, 0.1667, 0.4242], ["Ga", 0.8333, 0.5, 0.4242], ["Ga", 0.0, 0.8333, 0.4242], ["Ga", 1.0, 0.3333, 0.4242], ["N", 0.0, 0.5, 0.4108], ["N", 0.1667, 0.8333, 0.4108], ["N", 0.0, 0.0, 0.4108], ["N", 0.1667, 0.3333, 0.4108], ["N", 0.3333, 0.6667, 0.4108], ["N", 0.3333, 0.1667, 0.4108], ["N", 0.5, 0.5, 0.4108], ["N", 0.6667, 0.8333, 0.4108], ["N", 0.5, 0.0, 0.4108], ["N", 0.6667, 0.3333, 0.4108], ["N", 0.8333, 0.6667, 0.4108], ["N", 0.8333, 0.1667, 0.4108], ["Ga", 0.0, 0.5, 0.3698], ["Ga", 0.1667, 0.8333, 0.3698], ["Ga", 0.0, 0.0, 0.3698], ["Ga", 0.1667, 0.3333, 0.3698], ["Ga", 0.3333, 0.6667, 0.3698], ["Ga", 0.3333, 0.1667, 0.3698], ["Ga", 0.5, 0.5, 0.3698], ["Ga", 0.6667, 0.8333, 0.3698], ["Ga", 0.5, 0.0, 0.3698], ["Ga", 0.6667, 0.3333, 0.3698], ["Ga", 0.8333, 0.6667, 0.3698], ["Ga", 0.8333, 0.1667, 0.3698], ["N", 0.1667, 0.6667, 0.3564], ["N", 0.3333, 1.0, 0.3564], ["N", 0.1667, 0.1667, 0.3564], ["N", 0.3333, 0.5, 0.3564], ["N", 0.5, 0.8333, 0.3564], ["N", 0.5, 0.3333, 0.3564], ["N", 0.6667, 0.6667, 0.3564], ["N", 0.8333, 1.0, 0.3564], ["N", 0.6667, 0.1667, 0.3564], ["N", 0.8333, 0.5, 0.3564], ["N", 0.0, 0.8333, 0.3564], ["N", 1.0, 0.3333, 0.3564], ["H", 0.3333, 1.0, 0.3351], ["H", 0.1667, 0.1667, 0.3351], ["H", 0.3333, 0.5, 0.3351], ["H", 0.5, 0.8333, 0.3351], ["H", 0.6667, 0.6667, 0.3351], ["H", 0.6667, 0.1667, 0.3351], ["H", 0.8333, 0.5, 0.3351], ["H", 0.0, 0.8333, 0.3351], ["H", 1.0, 0.3333, 0.3351], ["Ga", 0.9965, 0.4988, 0.0008], ["Ga", 0.1647, 0.836, 0.002], ["Ga", 0.9984, 0.0012, 0.0009], ["Ga", 0.1652, 0.3329, 0.0011], ["Ga", 0.3334, 0.6686, 0.0017], ["Ga", 0.334, 0.1687, 0.0016], ["Ga", 0.5016, 0.5117, 0.9959], ["Ga", 0.6628, 0.8344, 0.0002], ["Ga", 0.4962, 0.9987, 0.0025], ["Ga", 0.6707, 0.3327, 0.0004], ["Ga", 0.8279, 0.6696, 0.9962], ["Ga", 0.834, 0.1662, 0.0014], ["N", 0.1639, 0.6669, 0.0127], ["N", 0.3312, 0.0017, 0.0156], ["N", 0.1666, 0.1661, 0.014], ["N", 0.3327, 0.4988, 0.0128], ["N", 0.498, 0.835, 0.0151], ["N", 0.5035, 0.3407, 0.0106], ["N", 0.6644, 0.6693, 0.0134], ["N", 0.831, 0.9989, 0.0136], ["N", 0.6657, 0.1638, 0.0145], ["N", 0.8317, 0.5041, 0.0128], ["N", 0.9957, 0.8331, 0.0125], ["N", 0.0008, 0.3354, 0.0147], ["Ga", 0.1662, 0.6664, 0.0544], ["Ga", 0.3332, 0.0003, 0.0555], ["Ga", 0.1665, 0.1663, 0.0547], ["Ga", 0.3343, 0.4995, 0.054], ["Ga", 0.5006, 0.8339, 0.0551], ["Ga", 0.5012, 0.3359, 0.0533], ["Ga", 0.6665, 0.6667, 0.0536], ["Ga", 0.8323, 0.9993, 0.0545], ["Ga", 0.6666, 0.1661, 0.0549], ["Ga", 0.833, 0.5015, 0.0538], ["Ga", 0.998, 0.8325, 0.0539], ["Ga", 0.0004, 0.3339, 0.0549], ["N", 0.0, 0.5, 0.0678], ["N", 0.1667, 0.8333, 0.0678], ["N", 0.0, 0.0, 0.0678], ["N", 0.1667, 0.3333, 0.0678], ["N", 0.3333, 0.6667, 0.0678], ["N", 0.3333, 0.1667, 0.0678], ["N", 0.5, 0.5, 0.0678], ["N", 0.6667, 0.8333, 0.0678], ["N", 0.5, 0.0, 0.0678], ["N", 0.6667, 0.3333, 0.0678], ["N", 0.8333, 0.6667, 0.0678], ["N", 0.8333, 0.1667, 0.0678], ["Ga", 0.0, 0.5, 0.1087], ["Ga", 0.1667, 0.8333, 0.1087], ["Ga", 0.0, 0.0, 0.1087], ["Ga", 0.1667, 0.3333, 0.1087], ["Ga", 0.3333, 0.6667, 0.1087], ["Ga", 0.3333, 0.1667, 0.1087], ["Ga", 0.5, 0.5, 0.1087], ["Ga", 0.6667, 0.8333, 0.1087], ["Ga", 0.5, 0.0, 0.1087], ["Ga", 0.6667, 0.3333, 0.1087], ["Ga", 0.8333, 0.6667, 0.1087], ["Ga", 0.8333, 0.1667, 0.1087], ["N", 0.1667, 0.6667, 0.1221], ["N", 0.3333, 1.0, 0.1221], ["N", 0.1667, 0.1667, 0.1221], ["N", 0.3333, 0.5, 0.1221], ["N", 0.5, 0.8333, 0.1221], ["N", 0.5, 0.3333, 0.1221], ["N", 0.6667, 0.6667, 0.1221], ["N", 0.8333, 1.0, 0.1221], ["N", 0.6667, 0.1667, 0.1221], ["N", 0.8333, 0.5, 0.1221], ["N", 0.0, 0.8333, 0.1221], ["N", 1.0, 0.3333, 0.1221], ["Ga", 0.1667, 0.6667, 0.1631], ["Ga", 0.3333, 1.0, 0.1631], ["Ga", 0.1667, 0.1667, 0.1631], ["Ga", 0.3333, 0.5, 0.1631], ["Ga", 0.5, 0.8333, 0.1631], ["Ga", 0.5, 0.3333, 0.1631], ["Ga", 0.6667, 0.6667, 0.1631], ["Ga", 0.8333, 1.0, 0.1631], ["Ga", 0.6667, 0.1667, 0.1631], ["Ga", 0.8333, 0.5, 0.1631], ["Ga", 0.0, 0.8333, 0.1631], ["Ga", 1.0, 0.3333, 0.1631], ["N", 0.0, 0.5, 0.1765], ["N", 0.1667, 0.8333, 0.1765], ["N", 0.0, 0.0, 0.1765], ["N", 0.1667, 0.3333, 0.1765], ["N", 0.3333, 0.6667, 0.1765], ["N", 0.3333, 0.1667, 0.1765], ["N", 0.5, 0.5, 0.1765], ["N", 0.6667, 0.8333, 0.1765], ["N", 0.5, 0.0, 0.1765], ["N", 0.6667, 0.3333, 0.1765], ["N", 0.8333, 0.6667, 0.1765], ["N", 0.8333, 0.1667, 0.1765], ["Ga", 0.0, 0.5, 0.2174], ["Ga", 0.1667, 0.8333, 0.2174], ["Ga", 0.0, 0.0, 0.2174], ["Ga", 0.1667, 0.3333, 0.2174], ["Ga", 0.3333, 0.6667, 0.2174], ["Ga", 0.3333, 0.1667, 0.2174], ["Ga", 0.5, 0.5, 0.2174], ["Ga", 0.6667, 0.8333, 0.2174], ["Ga", 0.5, 0.0, 0.2174], ["Ga", 0.6667, 0.3333, 0.2174], ["Ga", 0.8333, 0.6667, 0.2174], ["Ga", 0.8333, 0.1667, 0.2174], ["N", 0.1667, 0.6667, 0.2308], ["N", 0.3333, 1.0, 0.2308], ["N", 0.1667, 0.1667, 0.2308], ["N", 0.3333, 0.5, 0.2308], ["N", 0.5, 0.8333, 0.2308], ["N", 0.5, 0.3333, 0.2308], ["N", 0.6667, 0.6667, 0.2308], ["N", 0.8333, 1.0, 0.2308], ["N", 0.6667, 0.1667, 0.2308], ["N", 0.8333, 0.5, 0.2308], ["N", 0.0, 0.8333, 0.2308], ["N", 1.0, 0.3333, 0.2308], ["H", 0.3333, 1.0, 0.2522], ["H", 0.1667, 0.1667, 0.2522], ["H", 0.3333, 0.5, 0.2522], ["H", 0.5, 0.8333, 0.2522], ["H", 0.6667, 0.6667, 0.2522], ["H", 0.6667, 0.1667, 0.2522], ["H", 0.8333, 0.5, 0.2522], ["H", 0.0, 0.8333, 0.2522], ["H", 1.0, 0.3333, 0.2522], ["N", 0.5665, 0.4068, 0.7497], ["O", 0.6488, 0.2903, 0.7859], ["O", 0.7089, 0.2829, 0.9647], ["O", 0.8597, 0.0317, 0.7181], ["O", 0.5401, 0.2746, 0.8809], ["O", 0.6919, 0.6518, 0.912], ["P", 0.323, 0.0285, 0.8409], ["O", 0.5998, 0.4849, 0.7999], ["O", 0.3395, 0.1403, 0.9629], ["P", 0.9742, 0.2248, 0.7787], ["P", 0.0112, 0.1775, 0.9501], ["O", 0.099, 0.491, 0.6896], ["P", 0.1903, 0.4794, 0.895], ["O", 0.196, 0.7594, 0.695], ["O", 0.8101, 0.5455, 0.7721], ["N", 0.8336, 0.4756, 0.6669], ["P", 0.8192, 0.9921, 0.6354], ["O", 0.9161, 0.9596, 0.8164], ["O", 0.7995, 0.1147, 0.6259], ["O", 0.4531, 0.9933, 0.9643], ["P", 0.6407, 0.5118, 0.8316], ["O", 0.7236, 0.2264, 0.8597], ["N", 0.8154, 0.9013, 0.766], ["P", 0.8285, 0.8812, 0.7329], ["N", 0.1717, 0.5027, 0.8274], ["O", 0.3921, 0.5217, 0.6694], ["N", 0.4824, 0.1458, 0.834], ["O", 0.9638, 0.4889, 0.6235], ["O", 0.6247, 0.4314, 0.94], ["P", 0.7234, 0.9475, 0.6982], ["N", 0.5239, 0.5771, 0.9564], ["O", 0.2896, 0.328, 0.7959], ["O", 0.9856, 0.0314, 0.9618], ["O", 0.7069, 0.3543, 0.7119], ["N", 0.9033, 0.1936, 0.8086], ["P", 0.2418, 0.2111, 0.7749], ["O", 0.9428, 0.5821, 0.7132], ["O", 0.2771, 0.9266, 0.8161], ["O", 0.335, 0.0054, 0.9218], ["O", 0.833, 0.623, 0.6247], ["O", 0.9362, 0.8374, 0.7284], ["Y", 0.8093, 0.1291, 0.8898], ["O", 0.5867, 0.7521, 0.8283], ["P", 0.8318, 0.4882, 0.6346], ["P", 0.5573, 0.2974, 0.7267], ["O", 0.6977, 0.8527, 0.6248], ["O", 0.3472, 0.1483, 0.6241], ["O", 0.0072, 0.1649, 0.9189], ["P", 0.6623, 0.4264, 0.7762], ["O", 0.0583, 0.5996, 0.7926], ["Y", 0.0015, 0.7015, 0.7557], ["N", 0.0179, 0.1762, 0.8521], ["P", 0.3414, 0.0066, 0.6356], ["O", 0.1686, 0.4962, 0.9243], ["P", 0.6054, 0.2524, 0.8545], ["P", 0.5927, 0.8914, 0.8313], ["O", 0.7173, 0.5778, 0.7004], ["P", 0.497, 0.7094, 0.949], ["Y", 0.3887, 0.9588, 0.7064], ["P", 0.6682, 0.5847, 0.9413], ["O", 0.2617, 0.2646, 0.7434], ["O", 0.8285, 0.3166, 0.9198], ["P", 0.8946, 0.083, 0.8321], ["N", 0.4418, 0.2936, 0.7051], ["P", 0.3089, 0.687, 0.7492], ["N", 0.6858, 0.8005, 0.7134], ["Y", 0.5691, 0.2224, 0.9224], ["O", 0.3426, 0.6281, 0.6265], ["P", 0.124, 0.5561, 0.8539], ["Y", 0.2596, 0.312, 0.8429], ["Y", 0.027, 0.823, 0.841], ["Y", 0.473, 0.063, 0.7857], ["P", 0.2816, 0.1895, 0.715], ["O", 0.1822, 0.1958, 0.6943], ["N", 0.1914, 0.8843, 0.6268], ["O", 0.2507, 0.0436, 0.722], ["N", 0.8109, 0.6879, 0.9578], ["O", 0.7712, 0.6526, 0.8366], ["O", 0.9641, 0.4652, 0.9625], ["O", 0.048, 0.4277, 0.8755], ["N", 0.1499, 0.6217, 0.739], ["N", 0.8793, 0.1955, 0.9617], ["O", 0.6864, 0.4024, 0.8393], ["O", 0.7998, 0.9794, 0.6689], ["P", 0.1109, 0.6087, 0.7055], ["O", 0.0906, 0.3896, 0.7779], ["O", 0.9302, 0.8339, 0.8775], ["O", 0.5231, 0.1508, 0.7367], ["O", 0.4956, 0.518, 0.6242], ["O", 0.4937, 0.8765, 0.8552], ["O", 0.2535, 0.6291, 0.8763], ["O", 0.1844, 0.8734, 0.9633], ["O", 0.6263, 0.8416, 0.9622], ["O", 0.3618, 0.6813, 0.9641], ["O", 0.2827, 0.9393, 0.8677], ["O", 0.3943, 0.6373, 0.7336], ["Y", 0.4138, 0.8761, 0.8952], ["O", 0.6092, 0.9823, 0.6976], ["P", 0.951, 0.9551, 0.7841], ["O", 0.2245, 0.0931, 0.8417], ["P", 0.3604, 0.5048, 0.6378], ["N", 0.2275, 0.3544, 0.6288], ["O", 0.0234, 0.869, 0.7869], ["O", 0.2936, 0.6286, 0.7812], ["O", 0.7658, 0.9218, 0.902], ["N", 0.9716, 0.0194, 0.6282], ["P", 0.1466, 0.5334, 0.7957], ["P", 0.323, 0.998, 0.9533], ["P", 0.8532, 0.3235, 0.9509], ["O", 0.3565, 0.035, 0.667], ["O", 0.1482, 0.292, 0.963], ["O", 0.4795, 0.732, 0.9184], ["O", 0.5135, 0.4869, 0.8479], ["O", 0.3779, 0.8485, 0.751], ["N", 0.064, 0.1267, 0.7773], ["N", 0.7482, 0.9922, 0.8466], ["P", 0.7975, 0.5029, 0.6957], ["O", 0.3007, 0.1172, 0.7783], ["O", 0.266, 0.4077, 0.8844], ["Y", 0.6945, 0.758, 0.8701], ["O", 0.5986, 0.0593, 0.9067], ["Y", 0.1752, 0.1558, 0.6498], ["Y", 0.5081, 0.5542, 0.7078], ["Y", 0.8996, 0.8701, 0.9214], ["O", 0.0534, 0.6396, 0.8509], ["O", 0.4712, 0.0036, 0.6245], ["O", 0.6979, 0.3585, 0.6232], ["O", 0.5733, 0.9557, 0.8049]]}, "definitions": "The barrier for holes is the channel's valence edge less the insulator's, and that for electrons is the insulator's conduction edge less the channel's. By our own rule, the glass's valence edge passes over one filled level for every 20 anions, which in oxides usually puts it 0.2 to 0.7 eV under the highest, and with nitrogen can put it further. Its conduction edge passes over up to as many empty levels that are spread over fewer than ten atoms.", "run_times": ["r²SCAN and HSE06 on the channel's crystal (4 atoms): 11 s on 16 vCPUs (Intel Xeon).", "melt, quench and vibrations of the glass with PET-MAD, 6 runs (111 atoms): 2,135 to 3,174 s each on 4 vCPUs (AMD EPYC).", "r²SCAN relaxation of the glass in the DFT code, 4 runs (111 atoms): 310 to 670 s each on 16 vCPUs (AMD EPYC, Intel Xeon).", "levels of the glass in the DFT code, once with HSE06 and twice with dielectric-dependent PBE0, 4 runs (111 atoms): 219 to 534 s each on 16 vCPUs (AMD EPYC, Intel Xeon).", "r²SCAN relaxation of the glass in the DFT code, with no result, 2 runs: 648 to 773 s each on 16 vCPUs (AMD EPYC).", "melt and quench of the insulator on the channel with PET-MAD, 10 runs (296 atoms): 713 to 2,652 s each on 16 vCPUs (AMD EPYC, Intel Xeon).", "r²SCAN relaxation of the stack in the DFT code, 10 runs (386 atoms): 620 to 1,582 s each on 16 vCPUs (AMD EPYC, Intel Xeon)."]}